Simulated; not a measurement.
{"formula": "Ag4Zn8Ge", "space_group": "Pmm2", "property": "Bader charges", "method": {"name": "r²SCAN, with Bader's analysis of the density", "program": "our DFT code", "known_error": "In our tests on over 100 crystals, our DFT code's and VASP's mean charges of an element differed by 0.01 e in the median, and by about 0.3 e at most, in perchlorates, where our DFT code's match a calculation with all the electrons."}, "notes": ["Sites are numbered by element in the order of the structure's list, and are given only where an element's atoms differ by 0.05 e or more.", "A Bader charge is not an oxidation state: in a salt it's usually smaller, and in an alloy it also counts how the atoms share the space.", "Our own script averages the atoms' charges, and gives any maximum of the density on a bond between two like atoms of a non-metal or metalloid to those atoms.", "Electrons between the atoms, as in an electride, count as an atom's unless the density has a maximum there."], "structure": {"cell": {"a": 3.806, "b": 3.954, "c": 14.007}, "sites": [["Ag", "1a", 0, 0, 0], ["Ag", "1b", 0, 0.5, 0.1483], ["Ag", "1c", 0.5, 0, 0.4257], ["Ag", "1d", 0.5, 0.5, 0.5775], ["Zn", "1a", 0, 0, 0.2869], ["Zn", "1a", 0, 0, 0.5661], ["Zn", "1b", 0, 0.5, 0.431], ["Zn", "1b", 0, 0.5, 0.8547], ["Zn", "1c", 0.5, 0, 0.146], ["Zn", "1c", 0.5, 0, 0.8579], ["Zn", "1d", 0.5, 0.5, 0.2883], ["Zn", "1d", 0.5, 0.5, 0.9955], ["Ge", "1a", 0, 0, 0.7406]], "relaxed_in": "r²SCAN", "starting_structure": "a calculated one from the Alexandria database"}, "values": {"mean_charges_e": {"Ag": -0.25, "Zn": 0.16, "Ge": -0.27}, "charges_of_unlike_sites_e": {"Ag1": -0.29, "Ag2": -0.32, "Ag3": -0.33, "Ag4": -0.08, "Zn1": 0.12, "Zn2": 0.2, "Zn3": 0.21, "Zn4": 0.15, "Zn5": 0.21, "Zn6": 0.12, "Zn7": 0.11, "Zn8": 0.16}, "mean_basin_volumes_Å3": {"Ag": 18.5, "Zn": 14.2, "Ge": 23.5}}, "ground_state": {"method": "r²SCAN", "program": "our DFT code", "energy_above_hull_meV_per_atom": 102, "magnetic_order": "none"}, "run_times": {"this_property": ["Our DFT code, r²SCAN single point with Bader charges (13 atoms, 462 k-points): 29 s on 16 vCPUs (Intel Xeon)."]}}